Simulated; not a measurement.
{"formula": "MgInRhO4", "space_group": "P4_122", "property": "effective masses", "method": {"name": "r²SCAN without spin–orbit coupling or phonons, as the bare bands' conductivity masses, averaged over each edge's carriers at 300 K", "program": "The DFT code and BoltzTraP2 26.3.1"}, "notes": ["A carrier's mass is the harmonic mean over directions.", "The distance to the next band is the least at one k-point, among the states within 0.1 eV of the edge.", "The remaining notes are on the crystal's structure and ground state.", "The gap of an oxide of Zn, Cd, In or tetravalent Sn in r²SCAN is often half the real one."], "caution": "Some of these results are doubtful; see the notes after them.", "values": {"electron_mass_mₑ": 0.46, "electron_masses_by_direction_mₑ": {"in the ab plane": 0.47, "along c": 0.45}, "electron_density_of_states_mass_mₑ": 0.46, "effective_density_of_conduction_states_at_300_K_per_cm3": 7.8e+18, "conduction_bottom_at": "Γ", "distance_to_the_next_conduction_band_eV": 0.42, "hole_mass_mₑ": 3.3, "hole_masses_by_direction_mₑ": {"in the ab plane": 2.6, "along c": 7.5}, "hole_density_of_states_mass_mₑ": 3.5, "effective_density_of_valence_states_at_300_K_per_cm3": 1.7e+20, "valence_top_at": "M", "distance_to_the_next_valence_band_eV": 0.0}, "structure": {"cell": {"a": 6.128, "c": 8.687}, "sites": [["Mg", "4a", 0, 0.2445, 0], ["In", "4c", 0.2524, 0.2524, 0.375], ["Rh", "4b", 0.5, 0.2461, 0], ["O", "8d", 0.0214, 0.253, 0.7613], ["O", "8d", 0.2516, 0.4725, 0.9852]], "relaxed_in": "r²SCAN", "starting_structure": "a calculated one from the Open Quantum Materials Database"}, "ground_state": {"method": "r²SCAN", "program": "dft", "energy_above_hull_meV_per_atom": 9, "magnetic_order": "none"}, "notes_on_the_results": {"notes": ["The gap of these bands, 1.30 eV, is well under HSE06's with spin–orbit coupling, 2.62, but HSE06 can overstate the gaps of such compounds, so either may be the nearer."], "on_the_method": {"known_error": "We have no test on bands as narrow as its holes', whose masses depend strongly on the functional, and whose real carriers often hop as small polarons."}}, "run_times": {"this_property": ["r²SCAN single point with band energies, 6 runs (28 atoms, 36 k-points): from 10 s (bands at 23 k-points) to 81 s (bands at 320 k-points) on 16 vCPUs (AMD EPYC), summing to 4.0 min.", "BoltzTraP2, band interpolation and Boltzmann transport (28 atoms, 9 bands, 257 irreducible k-points): 7 s on 4 vCPUs (AMD EPYC).", "Together these used 65 vCPU-minutes."]}}